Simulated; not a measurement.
{"formula": "AgCuGa2O4", "space_group": "P-6m2", "property": "point defect", "of": {"defect": "Co on Cu's site"}, "method": {"name": "HSE06 supercell at one k-point, with the atoms held where r²SCAN left them after a search in PBEsol, and corrected for its size", "program": "VASP 6.6.1, with our DFT code for the band gap and the permittivities, and pydefect 0.10.1 for the correction", "known_error": "Twelve levels of V to Ni in five semiconductors, none an oxide or halide, lay 0.2 eV too near the valence band on average and up to 0.75."}, "notes": ["Charges from +4 to 0 were calculated, in a supercell of 96 atoms whose images lie 10.3 Å apart. There, at one mean-value k-point, away from Γ, VASP relaxed 22 defect structures with PBEsol, and then, with r²SCAN, the best at each charge that the defect held. A relaxation stops, often at its first step in the second functional, once it is predicted to gain under 4 meV more in the first or 8 meV in the second, and that gain is counted. One that runs out of steps may have up to 50 meV left. The size correction (after Kumagai and Oba) uses a static permittivity of 7.6 to 11.6 by axis.", "Only the nearest neighbours are listed, so longer bonds may be left out.", "The remaining notes are on the crystal's structure and ground state.", "r²SCAN binds monovalent Cu in oxides too weakly against divalent Cu and the metal, by about 0.1 eV for each Cu atom in our test against measurement. So it makes Cu₂O unstable against CuO and Cu, though the real one is stable.", "r²SCAN puts Cu's and Ag's filled d levels too high, so such a compound's gap is typically 0.8 to 1.5 eV too narrow, and can close."], "caution": "Some of these results are doubtful; see the notes after them.", "values": {"host_band_gap_eV": 1.64, "stable_charges": null, "transition_levels": [{"charges": "+1/0", "above_valence_band_eV": null, "below_conduction_band_eV": null}]}, "structure": {"cell": {"a": 2.976, "c": 11.924}, "sites": [["Ag", "1a", 0, 0, 0], ["Cu", "1d", "1/3", "2/3", 0.5], ["Ga", "2i", "2/3", "1/3", 0.2605], ["O", "2g", 0, 0, 0.1763], ["O", "2h", "1/3", "2/3", 0.3449]], "relaxed_in": "r²SCAN", "starting_structure": "a calculated one from the Open Quantum Materials Database"}, "ground_state": {"method": "r²SCAN", "program": "our DFT code", "energy_above_hull_meV_per_atom": 31, "magnetic_order": "none"}, "notes_on_the_results": {"notes": ["VASP then ran HSE06 on two of the defect's structures and on the perfect cell, with the atoms held. Those are the states that were stable in r²SCAN or might become so, with any other spin that lay lowest in PBEsol but that neither of the two could hold, and the hybrid hasn't tested any other charge. The valence-band top is the perfect cell's highest level, moved by r²SCAN's step from its k-point to the true top, and the gap of 1.6 eV is HSE06's by our DFT code.", "The study in r²SCAN has these doubts. At a charge of +1 the search missed a lower structure, that of the next charge, so its energy and levels aren't settled. That charge may be the lowest in mid-gap, so the energy there isn't settled. The hybrid ran only on its structures, so a level beside a charge of +1 isn't settled here either.", "As the Fermi level rises through the gap, the defect's charge seems to go from +1 to 0. (+1/0) isn't settled, and came out 0.99 eV above the valence-band top and 0.65 eV below the conduction-band bottom. No negative state was found to be stable in the gap.", "Counting from the valence-band top, the study from r²SCAN's energies, in the same gap, has (+1/0) at 0.86 eV. Not all of that study's levels are settled.", "At a charge of +1, with three unpaired electrons and 85% of the atoms' spin on one Co, it has 2 O at 1.85 Å, where Cu had 2 O at 1.85 Å. At a charge of 0, with two unpaired electrons and 93% of the atoms' spin on one Co, it has 2 O at 1.84 Å, where Cu had 2 O at 1.85 Å.", "Where Co has a partly filled d or f shell, its levels are less sure, since its structures and spins come from semilocal functionals, and a hybrid too can misplace such a shell. No run was made at a negative charge, since the search stops where PBEsol shows no level of the defect's own for more electrons, so such a state isn't ruled out."]}, "run_times": {"this_property": ["Our DFT code, r²SCAN single point (8 atoms, 128 k-points): 8 s on 4 vCPUs (AMD EPYC).", "Our DFT code, HSE06 single point with band energies (8 atoms, 243 k-points, bands at 4 k-points): 70 s on 16 vCPUs (AMD EPYC).", "Our DFT code, r²SCAN single point with band energies (8 atoms, 300 k-points, bands at 4 k-points): 6 s on 4 vCPUs (AMD EPYC).", "Our DFT code, r²SCAN DFPT Γ-point phonons, permittivity and Born charges with their ground state (8 atoms, 363 k-points, further k-points of its own for the field's response): 34 s on 16 vCPUs (AMD EPYC).", "pydefect, finite-size charge corrections, 20 runs: 2 to 4 s each on 4 vCPUs (AMD EPYC), summing to 53 s.", "Its runs, timed or not, include those on the perfect crystal, and the semilocal search for the defect's structures."]}}